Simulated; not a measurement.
{"formula": "Sr6ZrO8", "space_group": "Fm-3m", "property": "point defect", "of": {"defect": "N on O's site", "site": ["O", "24e", 0.211, 0, 0]}, "method": {"name": "HSE06 supercell at one k-point, with the atoms held where r²SCAN left them after a search in PBEsol, and corrected for its size", "program": "VASP 6.6.1, with our DFT code for the band gap and the permittivities, and pydefect 0.10.1 for the correction", "known_error": "Only two deep acceptors' levels were checked, which were 0.06 and 0.13 eV deeper than measured."}, "notes": ["The remaining notes are on the crystal's structure and ground state.", "The gap in r²SCAN is typically 20 to 30% too narrow, by our tests."], "caution": "Some of these results are doubtful; see the notes after them.", "structure": {"cell": {"a": 10.145}, "sites": [["Sr", "24d", 0, 0.25, 0.25], ["Zr", "4a", 0, 0, 0], ["O", "8c", 0.25, 0.25, 0.25], ["O", "24e", 0.211, 0, 0]], "relaxed_in": "r²SCAN", "starting_structure": "a calculated one from the Alexandria database"}, "values": {"host_band_gap_eV": 5.3, "stable_charges": [3, 1, 0, -1], "further_charges_may_be_stable": true, "transition_levels": [{"charges": "+3/+1", "above_valence_band_eV": 1.38, "below_conduction_band_eV": 3.92}, {"charges": "+1/0", "above_valence_band_eV": 1.51, "below_conduction_band_eV": 3.79}, {"charges": "0/-1", "above_valence_band_eV": 2.44, "below_conduction_band_eV": 2.86}]}, "ground_state": {"method": "r²SCAN", "program": "our DFT code", "energy_above_hull_meV_per_atom": 19, "magnetic_order": "none"}, "notes_on_the_results": {"notes": ["Charges from +3 to −1 were calculated, in a supercell of 60 atoms whose images lie 10.1 Å apart. There, at one mean-value k-point, away from Γ, VASP relaxed 21 defect structures with PBEsol, and then, with r²SCAN, the best at each charge that the defect held. A relaxation stops, often at its first step in the second functional, once it is predicted to gain under 4 meV more in the first or 8 meV in the second, and that gain is counted. One that runs out of steps may have up to 50 meV left. The size correction (after Kumagai and Oba) uses a static permittivity of 13.7. Of two sites it is on the one that is lowest at a charge of −1, by 0.25 eV in PBEsol. Its other charges were started only there, and on another site its levels may differ.", "VASP then ran HSE06 on five of the defect's structures and on the perfect cell, with the atoms held. Those are the states that were stable in r²SCAN or might become so, and the hybrid hasn't tested any other charge. The valence-band top is the perfect cell's highest level, moved by r²SCAN's step from its k-point to the true top, and the gap of 5.3 eV is HSE06's by our DFT code.", "As the Fermi level rises through the gap, the defect's charge goes from +3 to +1, then 0, then −1. (+3/+1) lies 1.38 eV above the valence-band top and 3.92 eV below the conduction-band bottom. It takes more than one electron at once (negative U), and there the charge +2 lies 1.45 eV higher. (+1/0) lies 1.51 eV above the valence-band top and 3.79 eV below the conduction-band bottom. (0/−1) lies 2.44 eV above the valence-band top and 2.86 eV below the conduction-band bottom.", "Counting from the valence-band top, the study from r²SCAN's energies, in the same gap, has (+3/+1) at 1.16 eV; (+1/0) at 1.51 eV; (0/−1) at 2.43 eV.", "At a charge of −1, it has 1 Zr at 2.03 Å and 4 Sr at 2.55 Å, where O had 1 Zr at 2.14 Å and 4 Sr at 2.57 Å. At a charge of 0, with one unpaired electron and 79% of the atoms' spin on one N, it has 1 Zr at 2.25 Å and 4 Sr at 2.57 to 2.62 Å, where O had 1 Zr at 2.14 Å and 4 Sr at 2.57 Å. At a charge of +1, with two unpaired electrons and 80% of the atoms' spin on one N, it has 1 Zr at 2.38 Å and 4 Sr at 2.65 to 2.71 Å, where O had 1 Zr at 2.14 Å and 4 Sr at 2.57 Å. At a charge of +3, it has 2 O at 1.49 Å, 1 Zr at 2.11 Å and 2 Sr at 2.58 Å, where O had 1 Zr at 2.14 Å and 4 Sr at 2.57 Å (of which 2 Sr are now 3.99 Å away), and lies 1.7 Å off the site.", "No charge more positive than +3 was calculated, though it may reach one, so a level may be missing. Each charge's spin was chosen at a k-point that splits degenerate levels, and in PBEsol unless another came close there, so a higher one may be the true one. Only the nearest neighbours are listed, so longer bonds may be left out.", "HSE06 often makes so wide a gap too narrow, by a few tenths of an eV or, in the widest, by over 2 eV, so levels may lie further from one edge or both than is given, and one just inside the true gap may be missed."]}, "run_times": {"this_property": ["Our DFT code, r²SCAN single point (15 atoms, 4×4×4 k-mesh): 7 s on 4 vCPUs (Intel Xeon 6975P-C).", "Our DFT code, HSE06 single point with band energies (15 atoms, 3×3×3 k-mesh, bands at 1 k-point): 19 s on 16 vCPUs (AMD EPYC).", "Our DFT code, r²SCAN single point with band energies (15 atoms, 4×4×4 k-mesh, bands at 4 k-points): 6 s on 4 vCPUs (Intel Xeon).", "Our DFT code, r²SCAN DFPT Γ-point phonons, permittivity and Born charges with their ground state (15 atoms, 4×4×4 k-mesh, further k-points of its own for the field's response): 73 s on 4 vCPUs (AMD EPYC 9R45).", "pydefect, finite-size charge corrections, 26 runs: 2 to 3 s each on 4 vCPUs, summing to 53 s.", "Its runs, timed or not, include those on the perfect crystal, and the semilocal search for the defect's structures."]}}